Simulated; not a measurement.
{"formula": "ZnSbBO5", "space_group": "C2/c", "property": "lattice thermal conductivity", "of": {"temperature_K": 300}, "method": {"name": "harmonic phonons by finite displacements in r²SCAN", "program": "Our DFT code for the forces and phonopy 4.13 for the interpolation, with our own scripts for the force constants and sums", "known_error": "In our tests of r²SCAN, 11 of 136 crystals with a measured structure had an imaginary mode, and in 7 crystals whose lowest mode was at 20i to 73i cm⁻¹, VASP's lay within 9 cm⁻¹ of it."}, "notes": ["Wavevectors q are in the reciprocal axes of the conventional cell. After ≡ comes the shortest equivalent one.", "The values leave out spin–orbit coupling.", "The remaining notes are on the crystal's structure and ground state.", "The gap in r²SCAN is typically 20 to 30% too narrow, by our tests."], "caution": "Some of these results are doubtful; see the notes after them.", "structure": {"cell": {"a": 6.552, "b": 7.883, "c": 7.088, "beta": 116.46}, "sites": [["Zn", "4e", 0, 0.3478, 0.25], ["Sb", "4a", 0, 0, 0], ["B", "4e", 0, 0.6785, 0.25], ["O", "4e", 0, 0.107, 0.25], ["O", "8f", 0.1009, 0.2198, 0.64], ["O", "8f", 0.172, 0.4455, 0.9002]], "relaxed_in": "r²SCAN", "starting_structure": "a calculated one from the Alexandria database"}, "values": {"conductivity_W_per_m_K": null}, "ground_state": {"method": "r²SCAN", "program": "our DFT code", "energy_above_hull_meV_per_atom": 87, "magnetic_order": "none"}, "notes_on_the_results": {"notes": ["No conductivity was calculated, since the Boltzmann equation needs every phonon to be real.", "There are imaginary modes at 6 of the 6 wavevectors that were calculated. The lowest calculated mode is 84i cm⁻¹ at the zone-boundary point q = (1, 0, 0) ≡ (0, 1, 0). It has 83% of its kinetic energy on Zn and 14% on O, and moves the atoms mostly along c. Zn moves furthest. So the crystal would distort at 0 K, unless zero-point motion prevents it. Heat can make such a structure stable, which harmonic phonons can't show."]}, "run_times": {"this_property": ["Our DFT code, r²SCAN single point (16 atoms, 128 k-points): 24 s on 4 vCPUs (Intel Xeon).", "Our DFT code, r²SCAN single point, 122 runs: from 7 s (16 atoms, 128 k-points) to 52 s (32 atoms, 64 k-points) on 16 vCPUs, summing to 45 min.", "Our DFT code, r²SCAN DFPT permittivity and Born charges with their ground state (16 atoms, 63 k-points, further k-points of its own for the field's response): 19 s on 16 vCPUs (Intel Xeon).", "phonopy, phonon spectrum and thermal properties from given force constants (16 atoms): 17 s on 4 vCPUs (Intel Xeon).", "phonopy, phonon density of states from given force constants (16 atoms): 7 s on 4 vCPUs (Intel Xeon).", "Together these used 12 vCPU-hours."]}}